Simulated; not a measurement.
{"subject": "Segregation of La to the coincidence interface of Cu(111) with Ru(0001)", "series": ["Guests at the coincidence interface of Cu(111) with Ru(0001), in which the guest changes", "La at the interfaces of Cu (fcc), in which the other material or the faces that meet changes"], "method": "Plane-wave PAW r²SCAN in our DFT code, at a cutoff of 450 eV, with no spin–orbit coupling, zero-point energy or entropy. The periodic cell has 139 sites and one guest for every 0.72 nm² of the interface, 9.1 Å from its images. Its size is fixed, and its second interface, whose atoms are held, is 14.7 Å away across the Cu. The learned potential PET-MAD proposed forms at the interface from 25 starts. r²SCAN relaxed 7 of those forms, mostly the likeliest to be lowest. The perfect crystal, in a cell of 108 sites, was searched likewise. The starts had the guest both on sites and in holes, and an atom that it replaces goes to the perfect crystal. A guest beside a vacancy wasn't tried, and a large one may lie lower there. Nor was it tried on the sites of the Ru or inside that, where it may lie lower. Relaxations ran to 0.015 eV/Å, looser than the program's default, on 6 k-points with a Gaussian smearing of 0.25 eV. Each energy is a single point on 35 k-points, at a smearing of 0.15 eV, with a search for lower electronic states, extrapolated to no smearing. In those the program solves a few k-points and interpolates to the rest, which isn't its default, and the search's trials take a coarser mesh. The other cells' meshes are about as dense. The other methods are such single points on r²SCAN's lowest structures, scaled to their own volume of Cu: PBEsol (360 eV, lengths × 0.9964) and RPBE (360 eV, lengths × 1.0269). Neighbours are an element's atoms up to 1.25 times as far as its nearest. A segregation energy is a form's energy less that of the guest's lowest form in the perfect crystal, so a negative one means that the interface binds it. Whether the guest would dissolve or precipitate isn't tested.", "known_errors": "In our tests on 6 cases at interfaces, twice the area moved the lowest segregation energy by 0.04 eV on average (8% of the mean size, and at most 0.11 eV), and the change in the work of separation by 0.07 eV on average (8% of the mean size, and at most 0.18 eV). Harder searches on other potentials found a form over 0.05 eV lower, in the bulk or at the interface, in none of 20 random cases, and on the faces in 4 of 20. None of those tests had a compound wire or SiO2. ", "lab_check": "Too few measurements could be compared to pass or fail our segregation energies at interfaces. Against the only one, a loosely measured enthalpy at Al's interface with Al₂O₃, r²SCAN bound the guest too weakly, by 57% of the measured size.", "clean_interface": {"method": "r²SCAN", "surface_cells_of_wire_and_partner": [13, 12], "angle_between_their_shortest_lattice_vectors_deg": 16.1, "wire_strain_percent": 0, "partner_principal_strains_percent": [-2.7, -2.7], "wire_thickness_A": 14.7, "partner_thickness_A": 8.7, "wire_atoms_in_a_full_layer": 13, "wire_atoms_added_at_the_interface": 0, "wires_outer_layers": [{"atoms": 13, "spacing_from_the_partners_first_layer_A": 2.29}], "pairs_across_the_interface": {"Cu-Ru": {"shortest_A": 2.47, "within_3.34_A": {"pairs_per_nm2": 58.4, "mean_A": 2.85}}}, "work_of_separation_J_m2": 3.27, "work_of_parting_one_layer_within_the_wire_J_m2": 3.22, "found_by": "learned potentials' searches over translations and the number of the wire's atoms, with the lowest forms relaxed in r²SCAN. The orientation and termination were chosen, and the interface was kept sharp."}, "in_the_perfect_crystal": [{"form": "in place of Cu", "r²SCAN": {"site_without_the_guest": {"neighbours": "12 Cu at a mean 2.53 Å", "Voronoi_volume_A3": 11.4}, "guest_to_neighbours_A": {"Cu": [2.72, 2.72, 2.72, 2.72, 2.72, 2.72, 2.72, 2.72, 2.72, 2.72, 2.72, 2.72]}, "guest_Voronoi_volume_A3": 14.3, "largest_move_of_the_host_A": 0.2, "guest_Bader_charge_e": 1.11}}], "at_the_interface": [{"form": "in place of Cu, 1.2 Å from the plane (the roomiest site)", "such_places_per_nm2": 4.17, "r²SCAN": {"site_without_the_guest": {"neighbours": "9 Cu at a mean 2.52 Å and 1 Ru at a mean 2.47 Å", "Voronoi_volume_A3": 12.2}, "guest_off_that_site_A": 0.42, "guest_to_neighbours_A": {"Ru": [2.44], "Cu": [2.73, 2.74, 2.75, 2.75, 2.75, 2.75, 2.77, 2.79, 2.8]}, "guest_Voronoi_volume_A3": 15.3, "largest_move_of_the_host_A": 0.53, "guest_Bader_charge_e": 1.12, "segregation_energy_eV": -1.19}}, {"form": "in place of Cu, 1.1 Å from the plane", "such_places_per_nm2": 4.17, "r²SCAN": {"site_without_the_guest": {"neighbours": "9 Cu at a mean 2.53 Å and 3 Ru at a mean 2.80 Å", "Voronoi_volume_A3": 12.2}, "guest_off_that_site_A": 0.66, "guest_to_neighbours_A": {"Ru": [2.45], "Cu": [2.7, 2.73, 2.74, 2.75, 2.76, 2.76, 2.77, 2.78, 2.83]}, "guest_Voronoi_volume_A3": 15.3, "largest_move_of_the_host_A": 0.83, "guest_Bader_charge_e": 1.12, "segregation_energy_eV": -0.9}}, {"form": "in place of Cu, 1.1 Å from the plane", "such_places_per_nm2": 4.17, "r²SCAN": {"site_without_the_guest": {"neighbours": "9 Cu at a mean 2.54 Å and 3 Ru at a mean 2.73 Å", "Voronoi_volume_A3": 12.2}, "guest_off_that_site_A": 0.61, "guest_to_neighbours_A": {"Ru": [2.48], "Cu": [2.68, 2.71, 2.74, 2.75, 2.75, 2.76, 2.77, 2.79, 2.81]}, "guest_Voronoi_volume_A3": 15.1, "largest_move_of_the_host_A": 0.8, "guest_Bader_charge_e": 1.11, "segregation_energy_eV": -0.6}}, {"form": "in place of Cu, 1.1 Å from the plane", "such_places_per_nm2": 1.39, "r²SCAN": {"site_without_the_guest": {"neighbours": "9 Cu at a mean 2.54 Å and 3 Ru at a mean 2.68 Å", "Voronoi_volume_A3": 12.0}, "guest_to_neighbours_A": {"Cu": [2.66, 2.67, 2.69, 2.75, 2.76, 2.76, 2.76, 2.77, 2.78], "Ru": [2.76, 2.8, 2.82]}, "guest_Voronoi_volume_A3": 14.6, "largest_move_of_the_host_A": 0.27, "guest_Bader_charge_e": 1.05, "segregation_energy_eV": -0.21}}, {"form": "in place of Cu, 3.2 Å from the plane", "such_places_per_nm2": 4.17, "r²SCAN": {"site_without_the_guest": {"neighbours": "12 Cu at a mean 2.54 Å", "Voronoi_volume_A3": 11.5}, "guest_to_neighbours_A": {"Cu": [2.66, 2.68, 2.69, 2.7, 2.71, 2.72, 2.73, 2.73, 2.76, 2.79, 2.79, 2.81]}, "guest_Voronoi_volume_A3": 14.3, "largest_move_of_the_host_A": 0.38, "guest_Bader_charge_e": 1.12, "segregation_energy_eV": -0.1}}, {"form": "in place of Cu, 3.2 Å from the plane", "such_places_per_nm2": 4.17, "r²SCAN": {"site_without_the_guest": {"neighbours": "12 Cu at a mean 2.53 Å", "Voronoi_volume_A3": 11.4}, "guest_to_neighbours_A": {"Cu": [2.66, 2.66, 2.69, 2.69, 2.7, 2.73, 2.73, 2.75, 2.76, 2.78, 2.79, 2.81, 3.28]}, "guest_Voronoi_volume_A3": 14.3, "largest_move_of_the_host_A": 0.43, "guest_Bader_charge_e": 1.11, "segregation_energy_eV": -0.05}}, {"form": "in place of Cu, 3.3 Å from the plane (the tightest site)", "such_places_per_nm2": 1.39, "r²SCAN": {"site_without_the_guest": {"neighbours": "12 Cu at a mean 2.52 Å", "Voronoi_volume_A3": 11.3}, "guest_to_neighbours_A": {"Cu": [2.7, 2.7, 2.7, 2.7, 2.7, 2.71, 2.71, 2.71, 2.72, 2.76, 2.76, 2.76]}, "guest_Voronoi_volume_A3": 14.2, "largest_move_of_the_host_A": 0.32, "guest_Bader_charge_e": 1.1, "segregation_energy_eV": 0.15}}], "lowest_form": {"segregation_energy_eV": {"r²SCAN": -1.19, "PBEsol": -1.14, "RPBE": -1.16}, "agreement": "The methods agree on the sign. In r²SCAN, PBEsol and RPBE the interface binds the guest. They span 0.05 eV, or 4% of the largest.", "second_code": "On the same structures and the relaxations' k-points, VASP's r²SCAN differs from our DFT code's by -0.008 eV, or 0.7% of the value."}, "cohesion": {"method": "The cell is parted between its two materials by 13 Å of vacuum, with a dipole correction, and relaxed. The change in the work of separation is the guest's energy on the faces less that in its lowest form at the interface (Rice and Wang's measure), so a positive one strengthens it and a negative one embrittles it. This is ideal brittle parting, with no plasticity, and it matters only as far as the guest gathers there. r²SCAN relaxed 6 of the potential's forms on the faces. The two materials stay joined at the cell's second interface.", "lab_check": "This sort missed its lab check, of the sign of a guest's effect on adhesion. With the guest in the lowest form that counted on either face, r²SCAN (in some cases r²SCAN+rVV10) had the right sign in 12 of 13 cases where it lowers a measured adhesion, and in 6 of 11 where it raises one (3 of 11 before we found values on oxides' faces unsound, and stopped counting them). With the guest kept on the wire's face those were 9 of 13 and 9 of 11. Most of the measurements are loose, and a bare face can be far more reactive than a real one.", "doubts": ["Some of these results are doubtful; see the notes after them."], "with_the_guest_on_the_face_of_the_wire": {"form": "in place of Cu, 1.2 Å beyond the outermost plane of the face of Cu", "r²SCAN": {"site_without_the_guest": {"neighbours": "9 Cu at a mean 2.52 Å"}, "guest_off_that_site_A": 1.21, "guest_to_neighbours_A": {"Cu": [2.87, 2.87, 2.87, 2.87, 2.87, 2.87, 3.5, 3.51, 3.51]}, "largest_move_of_the_host_A": 0.1, "guest_Bader_charge_e": 1.42, "change_in_work_function_eV": -1.52, "segregation_energy_eV": -3.26}, "change_in_work_of_separation_eV_per_guest": {"r²SCAN": -2.08, "PBEsol": -1.91, "RPBE": -1.29}, "at_this_coverage": {"r²SCAN": {"J_m2": -0.46, "percent_of_the_clean_work": -14.2}}, "agreement": "The methods agree on the sign. In r²SCAN, PBEsol and RPBE it lowers the work of this parting, which isn't the easiest. They span 0.79 eV, or 38% of the largest."}, "with_the_guest_on_the_face_of_the_other_material": {"form": "added, 2.3 Å beyond the outermost plane of the face of Ru", "r²SCAN": {"guest_to_neighbours_A": {"Ru": [2.73, 2.73, 2.74]}, "largest_move_of_the_host_A": 0.07, "guest_Bader_charge_e": 1.23, "change_in_work_function_eV": -2.17, "segregation_energy_eV": -4.34}, "change_in_work_of_separation_eV_per_guest": {"r²SCAN": -3.16, "PBEsol": -2.91, "RPBE": -2.39}, "at_this_coverage": {"r²SCAN": {"J_m2": -0.7, "percent_of_the_clean_work": -21.5}}, "agreement": "The methods agree on the sign. In r²SCAN, PBEsol and RPBE it lowers the work of separation of the interface. They span 0.77 eV, or 24% of the largest."}, "notes_on_the_results": {"doubts": ["The clean Cu parts more easily within itself, so this isn't where the joint would break, and its own atoms may also gain by staying on the other face."]}}, "structure": {"about": "The lowest form at the interface, relaxed in r²SCAN, in Å, from the guest outwards. The interface is normal to z.", "cell": [[8.849, 2.189, 0.0], [-6.32, 6.568, 0.0], [0.0, 0.0, 23.36]], "atoms": "La 0.00 0.00 0.00; Ru -0.08 0.11 2.43; Cu -1.49 2.29 -0.15; Cu 2.73 0.15 -0.15; Cu -2.74 -0.13 -0.12; Cu -1.27 -2.44 -0.09; Cu 1.47 -2.32 -0.12; Cu 1.26 2.44 -0.17; Cu -1.32 0.71 -2.33; Cu 1.36 0.73 -2.32; Cu 0.04 -1.60 -2.29; Ru 0.52 -2.47 2.21; Ru 2.44 -0.68 2.22; Ru -2.00 -1.68 2.21; Ru 1.85 1.90 2.21; Ru -2.59 0.87 2.20; Ru -0.66 2.67 2.21; Cu -0.03 2.85 -2.19; Cu -2.46 -1.53 -2.16; Cu 2.55 -1.46 -2.17; Cu 3.79 -2.07 -0.04; Cu -3.80 2.08 -0.04; Cu -3.77 0.70 -2.19; Cu 2.58 2.87 -2.20; Cu -2.57 2.92 -2.20; Cu 1.28 -3.72 -2.18; Cu 0.04 1.38 -4.29; Cu -1.25 -3.77 -2.16; Cu 3.89 0.71 -2.19; Cu -1.22 -0.82 -4.28; Cu 1.31 -0.81 -4.28; Ru 0.99 -1.01 4.39; Ru -1.59 -0.26 4.40; Ru 0.35 1.61 4.39; Ru 3.08 -3.19 2.20; Ru -1.33 -4.27 2.21; Ru -4.50 -1.00 2.20; Cu 5.14 -0.05 -0.03; Cu -5.15 0.08 -0.05; Cu -2.52 1.41 -4.31; Cu 2.62 1.38 -4.30; Ru -0.94 -2.80 4.34; Cu 0.03 -3.05 -4.28; Ru 2.87 0.83 4.33; Ru -2.18 2.31 4.34; Ru 4.98 -1.36 2.24; Cu 1.30 3.54 -4.24; Cu -1.24 3.58 -4.24; Cu -3.71 -0.81 -4.24; Cu 5.08 -1.50 -2.15; Cu -2.48 -3.02 -4.21; Cu 3.85 -0.81 -4.23; Cu 2.55 -2.98 -4.25; Ru -5.12 1.56 2.22; Ru 1.61 -3.54 4.34; Ru 3.50 -1.72 4.35; Ru -3.46 -2.07 4.36; Ru -4.08 0.47 4.34; Cu 0.06 -0.12 -6.32; Ru -0.08 0.12 6.49; Cu 6.20 -2.25 -0.02; Cu -6.24 2.24 -0.04; Cu -5.01 1.37 -4.25; Cu -1.21 2.09 -6.32; Cu 1.34 2.06 -6.31; Cu -2.46 -0.11 -6.31; Cu -1.21 -2.32 -6.30; Cu 2.59 -0.13 -6.31; Cu 1.31 -2.32 -6.31; Ru 2.44 -0.60 6.49; Ru 0.54 -2.44 6.51; Ru 1.81 1.95 6.49; Ru -1.98 -1.71 6.53; Ru -2.62 0.86 6.51; Ru -0.73 2.68 6.51; Cu -3.75 2.08 -6.33; Cu 3.84 -2.31 -6.29; Ru 6.03 -2.43 4.35; Ru 3.07 -3.16 6.50; Ru -1.36 -4.26 6.51; Ru -4.51 -0.97 6.50; Ru -6.62 1.21 4.33; Cu -4.97 -0.12 -6.32; Cu 5.12 -0.12 -6.28; Ru 4.96 -1.33 6.51; Ru -5.15 1.58 6.49; Cu -1.18 0.60 -8.37; Cu 1.34 0.57 -8.37; Cu 0.06 -1.61 -8.36; Ru 0.98 -0.98 8.60; Ru -1.54 -0.24 8.61; Ru 0.30 1.58 8.60; Cu 0.09 2.77 -8.35; Cu -2.45 -1.61 -8.33; Cu 2.58 -1.62 -8.36; Ru -0.92 -2.82 8.60; Ru 2.85 0.90 8.60; Cu -6.26 2.05 -6.31; Cu -2.46 2.78 -8.37; Cu -3.70 0.58 -8.38; Cu 2.63 2.75 -8.36; Ru -2.23 2.34 8.62; Cu 3.87 0.56 -8.35; Cu -1.18 -3.81 -8.33; Cu 6.38 -2.31 -6.28; Ru 3.48 -1.65 8.61; Ru 1.59 -3.54 8.62; Ru -3.45 -2.01 8.60; Ru 2.19 3.39 8.61; Ru -4.08 0.51 8.62; Cu 5.13 -1.62 -8.32; Cu -4.99 2.76 -8.38; Cu -1.19 -0.87 -10.39; Cu 0.12 1.29 -10.42; Cu 1.33 -0.91 -10.42; Ru 5.96 -2.42 8.60; Cu -2.43 1.29 -10.44; Cu 2.63 1.24 -10.42; Cu 0.08 -3.09 -10.40; Cu 0.06 -0.18 10.86; Cu -1.15 3.46 -10.39; Cu 1.41 3.45 -10.38; Cu -2.44 -3.11 -10.33; Cu -3.71 -0.94 -10.39; Cu -1.08 1.95 10.88; Cu 3.85 -0.96 -10.38; Cu 1.45 1.98 10.86; Cu 2.63 -0.30 10.86; Cu -2.55 -0.24 10.90; Cu 2.60 -3.12 -10.44; Cu 1.36 -2.35 10.88; Cu -1.23 -2.31 11.00; Cu -3.68 1.96 10.84; Cu -4.94 1.25 -10.44; Cu 3.98 -2.53 10.90; Cu -4.99 -0.28 10.88; Cu 5.11 -0.35 11.00; Cu -6.14 2.08 10.90; Cu 6.57 -2.41 11.00"}, "run_times": ["relaxations with the learned potential PET-MAD, which propose the guest's sites, 3 runs (108 to 139 atoms): 121 to 362 s each on 16 vCPUs (AMD EPYC, Intel Xeon).", "r²SCAN relaxation in our DFT code, 16 runs (108 to 139 atoms): 95 to 2,090 s each on 8 vCPUs (AMD EPYC, AMD EPYC 9755, Intel Xeon).", "r²SCAN single point, with a search for lower electronic states, in our DFT code, 10 runs (108 to 139 atoms): 354 to 4,240 s each on 16 vCPUs (AMD EPYC, Intel Xeon, Intel Xeon 6975P-C).", "PBEsol stresses of the perfect crystal, for its lattice, in our DFT code (1 atoms): 4 s on 16 vCPUs (AMD EPYC).", "PBEsol single point, with a search for lower electronic states, in our DFT code, 2 runs (108 atoms): 319 to 762 s each on 8 vCPUs (AMD EPYC, Intel Xeon).", "RPBE stresses of the perfect crystal, for its lattice, in our DFT code (1 atoms): 5 s on 16 vCPUs (AMD EPYC).", "RPBE single point, with a search for lower electronic states, in our DFT code, 2 runs (108 atoms): 466 to 1,022 s each on 8 vCPUs (AMD EPYC, Intel Xeon).", "PBEsol single point, with a search for lower electronic states, in our DFT code (139 atoms): 768 s on 16 vCPUs (AMD EPYC 9755).", "PBEsol single point, with a search for lower electronic states, in our DFT code, 4 runs (139 to 140 atoms): 26 to 37 s each on one H100.", "RPBE single point, with a search for lower electronic states, in our DFT code (139 atoms): 647 s on 16 vCPUs (AMD EPYC).", "RPBE single point, with a search for lower electronic states, in our DFT code, 2 runs (139 atoms): 28 to 43 s each on one H200.", "r²SCAN relaxation in our DFT code, 7 runs (139 to 140 atoms): 332 to 730 s each on 16 vCPUs (AMD EPYC 9755, Intel Xeon, Intel Xeon 6975P-C).", "r²SCAN single point, with a search for lower electronic states, in our DFT code, 5 runs (139 to 140 atoms): 75 to 85 s each on one H100.", "PBEsol single point, with a search for lower electronic states, in our DFT code (139 atoms): 40 s on one H200.", "RPBE single point, with a search for lower electronic states, in our DFT code, 3 runs (139 to 140 atoms): 36 to 37 s each on one H100."]}